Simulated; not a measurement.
{"formula": "Cu2GeS3", "space_group": "Cmc2_1", "property": "Raman spectrum", "method": {"name": "harmonic modes at Γ, from force constants, Born charges and Raman tensors by perturbation theory in r²SCAN, with Placzek's formula for a powder's areas at 532 nm and 300 K, off resonance", "program": "The DFT code, with our own scripts for the modes, their symmetries and their areas", "known_error": "In our tests on 40 insulators, half of 110 measured Raman lines were met within 1.4%, and nine in ten within 7%."}, "notes": ["Strongest means of largest area. Widths aren't calculated, and a narrow line may stand taller.", "Only a few kinds of bond are examined in naming a mode's motion, so it may also stretch others.", "Copper's filled 3d levels lie too high in r²SCAN, which often makes the gap far too narrow, so the electrons' response may be several times too large.", "Stability away from Γ wasn't calculated.", "The remaining notes are on the crystal's structure and ground state.", "r²SCAN puts Cu's and Ag's filled d levels too high, so such a compound's gap is typically 0.6 to 1.1 eV too narrow, and can close."], "caution": "Some of these results are doubtful; see the notes after them.", "values": {"lines_allowed_by_symmetry": 33, "strongest_line_cm-1": null, "strongest_line_percent_of_area": null, "strongest_line_efficiency_1e-9_per_cm_per_sr": null, "total_efficiency_1e-9_per_cm_per_sr": null, "lines": [{"frequency_cm-1": 64, "symmetry": "A2", "area_percent_of_strongest": null, "kinetic_energy_and_motion": "Cu 65%, S 22%"}, {"frequency_cm-1": 68, "symmetry": "A1", "area_percent_of_strongest": null, "kinetic_energy_and_motion": "Cu 63%, S 23%"}, {"frequency_cm-1": 86, "symmetry": "A2", "area_percent_of_strongest": null, "kinetic_energy_and_motion": "Cu 86%"}, {"frequency_cm-1": 87, "symmetry": "B1", "area_percent_of_strongest": null, "kinetic_energy_and_motion": "Cu 86%"}, {"frequency_cm-1": 97, "symmetry": "B2", "area_percent_of_strongest": null, "kinetic_energy_and_motion": "Cu 77%"}, {"frequency_cm-1": 102, "symmetry": "A1", "area_percent_of_strongest": null, "kinetic_energy_and_motion": "Cu 78%"}, {"frequency_cm-1": 104, "symmetry": "A2", "area_percent_of_strongest": null, "kinetic_energy_and_motion": "Cu 62%, Ge 24%"}, {"frequency_cm-1": 107, "symmetry": "B1", "area_percent_of_strongest": null, "kinetic_energy_and_motion": "Cu 74%, Ge 16%"}, {"frequency_cm-1": 113, "symmetry": "B2", "area_percent_of_strongest": null, "kinetic_energy_and_motion": "Cu 61%, Ge 26%"}, {"frequency_cm-1": 123, "symmetry": "A1", "area_percent_of_strongest": null, "kinetic_energy_and_motion": "Ge 54%, Cu 35%"}, {"frequency_cm-1": 149, "symmetry": "B2", "area_percent_of_strongest": null, "kinetic_energy_and_motion": "Cu 73%, Ge 19%"}, {"frequency_cm-1": 152, "symmetry": "B1", "area_percent_of_strongest": null, "kinetic_energy_and_motion": "Cu 69%, Ge 20%"}, {"frequency_cm-1": 157, "symmetry": "A2", "area_percent_of_strongest": null, "kinetic_energy_and_motion": "Cu 57%, Ge 29%"}, {"frequency_cm-1": 158, "symmetry": "A1", "area_percent_of_strongest": null, "kinetic_energy_and_motion": "Cu 47%, Ge 40%"}, {"frequency_cm-1": 180, "symmetry": "B2", "area_percent_of_strongest": null, "kinetic_energy_and_motion": "Ge 61%, Cu 25%"}, {"frequency_cm-1": 248, "symmetry": "A2", "area_percent_of_strongest": null, "kinetic_energy_and_motion": "S 87%; stretches Cu–S"}, {"frequency_cm-1": 250, "symmetry": "A1", "area_percent_of_strongest": null, "kinetic_energy_and_motion": "S 70%, Cu 20%; stretches Cu–S"}, {"frequency_cm-1": 256, "symmetry": "B1", "area_percent_of_strongest": null, "kinetic_energy_and_motion": "S 79%; stretches Cu–S"}, {"frequency_cm-1": 260, "symmetry": "B2", "area_percent_of_strongest": null, "kinetic_energy_and_motion": "S 75%; stretches Cu–S"}, {"frequency_cm-1": 268, "symmetry": "B1", "area_percent_of_strongest": null, "kinetic_energy_and_motion": "S 97%; stretches Cu–S"}, {"frequency_cm-1": 270, "symmetry": "A2", "area_percent_of_strongest": null, "kinetic_energy_and_motion": "S 95%; stretches Cu–S"}, {"frequency_cm-1": 275, "symmetry": "A1", "area_percent_of_strongest": null, "kinetic_energy_and_motion": "S 78%; stretches Cu–S"}, {"frequency_cm-1": 286, "symmetry": "B2", "area_percent_of_strongest": null, "kinetic_energy_and_motion": "S 90%; stretches Ge–S and Cu–S"}, {"frequency_cm-1": 287, "symmetry": "A2", "area_percent_of_strongest": null, "kinetic_energy_and_motion": "S 85%; stretches Cu–S"}, {"frequency_cm-1": 289, "symmetry": "B1", "area_percent_of_strongest": null, "kinetic_energy_and_motion": "S 86%; stretches Cu–S"}, {"frequency_cm-1": 294, "symmetry": "A1", "area_percent_of_strongest": null, "kinetic_energy_and_motion": "S 93%; stretches Cu–S and Ge–S"}, {"frequency_cm-1": 319, "symmetry": "A1", "area_percent_of_strongest": null, "kinetic_energy_and_motion": "S 89%; stretches Ge–S"}, {"frequency_cm-1": 320, "symmetry": "B2", "area_percent_of_strongest": null, "kinetic_energy_and_motion": "S 96%; stretches Cu–S"}, {"frequency_cm-1": 331, "symmetry": "B2", "area_percent_of_strongest": null, "kinetic_energy_and_motion": "S 79%, Ge 20%; stretches Ge–S"}, {"frequency_cm-1": 370, "symmetry": "B2", "area_percent_of_strongest": null, "kinetic_energy_and_motion": "S 82%, Ge 18%; stretches Ge–S"}, {"frequency_cm-1": 386, "symmetry": "A1", "area_percent_of_strongest": null, "kinetic_energy_and_motion": "S 81%, Ge 18%; stretches Ge–S"}, {"frequency_cm-1": 400, "symmetry": "A2", "area_percent_of_strongest": null, "kinetic_energy_and_motion": "S 69%, Ge 31%; stretches Ge–S"}, {"frequency_cm-1": 404, "symmetry": "B1", "area_percent_of_strongest": null, "kinetic_energy_and_motion": "S 71%, Ge 29%; stretches Ge–S"}], "optical_modes_by_where_symmetry_allows_them": {"Raman": "8A2", "Raman and infrared": "9A1 + 7B1 + 9B2"}, "mean_electronic_permittivity": 10.25}, "structure": {"cell": {"a": 11.091, "b": 6.436, "c": 6.15}, "sites": [["Cu", "8b", 0.1643, 0.1651, 0], ["Ge", "4a", 0, 0.3259, 0.476], ["S", "4a", 0, 0.333, 0.8579], ["S", "8b", 0.1668, 0.1692, 0.3702]], "relaxed_in": "r²SCAN", "starting_structure": "a calculated one from the Open Quantum Materials Database"}, "ground_state": {"method": "r²SCAN", "program": "dft", "energy_above_hull_meV_per_atom": 16, "magnetic_order": "none"}, "notes_on_the_results": {"notes": ["In r²SCAN the least direct gap is only 0.70 eV, just under our limit of 0.7 eV, below which a response of third order depends strongly on the gap, and may not be converged. So the lines' areas are unsettled, and nothing that rests on them counts as a value.", "By the unsettled areas, the line of largest area, at 294 cm⁻¹ and of symmetry A1, has an efficiency of 33602 × 10⁻⁹ per cm and steradian, and 35% of the area of all the transverse lines. Together, they have 95792 × 10⁻⁹ per cm and steradian.", "The line at 386 cm⁻¹ is 66% as strong as the strongest, so the calculation's error could make them change places.", "In the vibration at 294 cm⁻¹, with the largest move of an atom taken as 0.1 Å, the first-order changes of length include +0.02 to +0.10 Å for Ge–S (2.21 to 2.35 Å long, and changing most at 2.35) and −0.06 to +0.05 Å for Cu–S (2.28 to 2.30 Å long, and changing most at 2.29).", "For the three strongest lines by the unsettled areas, the sites with at least 15% of the kinetic energy are: S1 (57%) and S2 (36%) in the A1 line at 294 cm⁻¹; S2 (78%) and Ge (18%) in the A1 line at 386 cm⁻¹; S2 (62%) and Cu (20%) in the A1 line at 250 cm⁻¹. An element's sites are numbered in the structure's order.", "With a least direct gap of only 0.70 eV in r²SCAN, the Raman strengths are rough, and in our test a gap of 1.2 eV gave ZnO the wrong strongest line. They grow fast as a gap narrows, so any error in the gap shows in them, and a laser of 2.33 eV that is near the real gap, or above it, gives other strengths, by resonance.", "Polar modes are given at their transverse frequencies, with only the Raman area that is scattered within about 15 cm⁻¹ of those. Their longitudinal and oblique waves scatter at other frequencies, up to 418 cm⁻¹, and are left out of the lines, the total and the shares.", "The remaining notes are on the crystal's structure and ground state.", "Another structure of this formula, one from the Materials Project in space group Cc, lies 7 meV per atom below the crystal."]}, "run_times": {"this_property": ["r²SCAN DFPT Γ-point phonons, permittivity and Born charges with their ground state (12 atoms, 180 k-points, 576-point k-mesh for the density and further k-points of its own for the field's response): 2.6 min on 16 vCPUs (AMD EPYC).", "r²SCAN DFPT Raman tensors and χ⁽²⁾ with their ground state (12 atoms, 4×4×4 k-mesh, 10×10×10 k-mesh for the density and further k-points of its own for the field's response): 42 min on 16 vCPUs (Intel Xeon).", "Together these used 12 vCPU-hours."]}}